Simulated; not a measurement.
{"formula": "Mg4Te3S", "space_group": "Pmn2_1", "property": "point defect", "of": {"defect": "Te vacancy", "site": ["Te", "2a", 0, 0.1581, 0.6114]}, "method": {"name": "DD-RSH-CAM supercell at one k-point, with the atoms held where r²SCAN+rVV10 left them after a search in PBEsol, and corrected for its size", "program": "VASP 6.6.1, with our DFT code for the band gap and the permittivities, and pydefect 0.10.1 for the correction", "known_error": "Seven anion vacancies' levels were 0.2 eV from measured ones on average."}, "notes": ["Charges from +2 to −4 were calculated, in a supercell of 48 atoms whose images lie 10.5 Å apart. There, at one mean-value k-point, away from Γ, VASP relaxed 21 defect structures with PBEsol, and then, with r²SCAN+rVV10, the best at each charge that the defect held. A relaxation stops, often at its first step in the second functional, once it is predicted to gain under 4 meV more in the first or 8 meV in the second, and that gain is counted. One that runs out of steps may have up to 50 meV left. The size correction (after Kumagai and Oba) uses a static permittivity of 7.1 to 7.6 by axis. Of two sites it is on the one that is lowest at a charge of +2, by 0.16 eV in PBEsol. Its other charges were started only there, and on another site its levels may differ.", "VASP then ran DD-RSH-CAM on six of the defect's structures and on the perfect cell, with the atoms held. Those are the states that were stable in r²SCAN or might become so, and the hybrid hasn't tested any other charge. The valence-band top is the perfect cell's highest level, moved by r²SCAN's step from its k-point to the true top, and the gap of 4.0 eV is DD-RSH-CAM's by our DFT code. These values leave out spin–orbit coupling, which narrows the ground state's gap by 0.18 eV. DD-RSH-CAM's share of exact exchange falls from 100% at short range to 21% at long range, which is the inverse of the crystal's electronic permittivity, and is half way between at 0.4 Å.", "Only the nearest neighbours are listed, so longer bonds may be left out.", "The remaining notes are on the crystal's structure and ground state.", "The gap in r²SCAN+rVV10 is typically 20 to 30% too narrow, by our tests.", "With spin–orbit coupling a gap in r²SCAN+rVV10 is usually too narrow, so it needn't be nearer the real one than the gap without."], "caution": "Some of these results are doubtful; see the notes after them.", "values": {"host_band_gap_eV": 4.03, "stable_charges": [2, 0, -1, -2], "transition_levels": [{"charges": "+2/0", "above_valence_band_eV": 2.43, "below_conduction_band_eV": 1.6}, {"charges": "0/-1", "above_valence_band_eV": 3.39, "below_conduction_band_eV": 0.64}, {"charges": "-1/-2", "above_valence_band_eV": 3.78, "below_conduction_band_eV": 0.25}]}, "structure": {"cell": {"a": 8.837, "b": 7.648, "c": 7.172}, "sites": [["Mg", "2a", 0, 0.1335, 0], ["Mg", "2a", 0, 0.8259, 0.4546], ["Mg", "4b", 0.2308, 0.6783, 0.0009], ["Te", "2a", 0, 0.1581, 0.6114], ["Te", "4b", 0.2481, 0.3301, 0.1127], ["S", "2a", 0, 0.8285, 0.1112]], "relaxed_in": "r²SCAN+rVV10", "starting_structure": "a calculated one from the Alexandria database"}, "ground_state": {"method": "r²SCAN+rVV10", "program": "our DFT code", "energy_above_hull_meV_per_atom": 28, "magnetic_order": "none"}, "notes_on_the_results": {"notes": ["As the Fermi level rises through the gap, the defect's charge goes from +2 to 0, then −1, then −2. (+2/0) lies 2.43 eV above the valence-band top and 1.60 eV below the conduction-band bottom. It takes more than one electron at once (negative U), and there the charge +1 lies 0.13 eV higher. (0/−1) lies 3.39 eV above the valence-band top and 0.64 eV below the conduction-band bottom. (−1/−2) lies 3.78 eV above the valence-band top and 0.25 eV below the conduction-band bottom.", "Counting from the valence-band top, the study from r²SCAN+rVV10's energies, in HSE06's gap of 3.3 eV, has (+2/0) at 1.88 eV; (0/−1) at 2.95 eV. That puts (+2/0) 1.46 eV and (0/−1) 0.39 eV below HSE06's conduction-band bottom.", "At a charge of +2, one Mg atom nearby moves 1.1 Å away from the site, and then has 1 S at 2.42 Å and 3 Te at 2.71 to 3.09 Å, while 3 other Mg atoms move 0.7 to 0.8 Å away from the site. At a charge of 0, its 4 nearest Mg (at first 2.79 Å away) move by 0.3 to 0.5 Å inwards. At a charge of −1, with one unpaired electron and 53% of the atoms' spin on two Mg and two Te, its 4 nearest Mg (at first 2.79 Å away) move by 0.4 to 0.7 Å inwards. At a charge of −2, its 4 nearest Mg (at first 2.79 Å away) move by 0.4 to 0.7 Å inwards.", "That near the conduction-band bottom, and at so high a charge, (−1/−2) may not lie in the gap at all, given the error of the correction for the cell's size.", "The remaining notes are on the crystal's structure and ground state.", "Learned potentials relaxed some other structures of this formula and put them higher, and DFT didn't calculate them, so one may still be lower."]}, "run_times": {"this_property": ["Our DFT code, r²SCAN DFPT permittivity and Born charges with their ground state (16 atoms, 24 k-points, further k-points of its own for the field's response): 40 s on 16 vCPUs (AMD EPYC).", "Our DFT code, RPA@r²SCAN dielectric matrix at one q-point with its ground state (16 atoms, 2 k-points, 2,022 empty bands, 150 eV screening cutoff): 2.1 min on 16 vCPUs (AMD EPYC).", "Our DFT code, DD-RSH-CAM single point (16 atoms, 3×3×3 k-mesh): 2.4 min on 16 vCPUs (AMD EPYC).", "Our DFT code, DD-RSH-CAM's screened stand-in single point with band energies (16 atoms, 3×3×3 k-mesh, bands at 3 k-points): 4.2 min on 16 vCPUs (AMD EPYC).", "Our DFT code, r²SCAN single point, 2 runs (16 atoms): 15 s (24 k-points) and 38 s (96 k-points) on 4 vCPUs (AMD EPYC).", "Our DFT code, r²SCAN single point with band energies (16 atoms, 24 k-points, bands at 57 k-points): 16 s on 16 vCPUs (AMD EPYC).", "Our DFT code, r²SCAN single point with band energies, 2 runs (16 atoms): 25 s (24 k-points, bands at 11 k-points) and 28 s (54 k-points, bands at 4 k-points) on 4 vCPUs (AMD EPYC).", "Our DFT code, HSE06 single point with band energies (16 atoms, 3×3×3 k-mesh, bands at 3 k-points): 2.4 min on 16 vCPUs (AMD EPYC).", "Our DFT code, r²SCAN DFPT Γ-point phonons, permittivity and Born charges with their ground state (16 atoms, 24 k-points, further k-points of its own for the field's response): 1.7 min on 16 vCPUs (AMD EPYC).", "pydefect, finite-size charge corrections, 28 runs: 2 s each on 4 vCPUs, summing to 56 s.", "Its runs, timed or not, include those on the perfect crystal, and the semilocal search for the defect's structures."]}}